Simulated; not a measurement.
{"material": "amorphous Hf₀.₈Y₀.₂O₁.₉ on 4H-SiC", "family": "amorphous insulators on GaN and silicon carbide", "design": {"channel": "4H-SiC", "host": "Hf", "guest": "Y", "share": 0.2, "nitrogen": 0}, "what": "one periodic stack of amorphous Hf₀.₈Y₀.₂O₁.₉ and 4H-SiC(0001), with two interfaces", "formula": "Hf24Y6C120H24O69Si120", "method": "Quenched from the melt with the learned potential PET-MAD, and partly relaxed in r²SCAN with the channel's inner planes held. The barriers use this stack's line-up, HSE06 edges for the channel, and dielectric-dependent PBE0 edges for the vibrating glass. The channel is two mirrored halves, whose backs are capped with hydrogen and face each other across a gap.", "check_against_measurements": {"summary": "Barriers for holes were compared with 18 photoemission values from three groups, mostly of simple oxides on GaN. A change of insulator within one group's values was 0.63 eV off, against 1.03 eV for predicting no change, but among the metal oxides alone it was hardly better than predicting no change. Barriers for electrons failed the same check (1.6 eV off, no better than no change), and oxynitrides, the interface's own dipole and the other properties are unchecked.", "properties": {"barrier for holes": {"bar": "missed, with an error in a change of 0.63 eV, where 0.5 was allowed and predicting no change gives 1.03", "least_change_taken_as_resolved": "0.65 eV"}}, "failed": {"barrier for electrons": "an error in a change of 1.63 eV, against a bar of 0.50 and 1.60 for predicting no change"}}, "known_limit": "Against 12 measured cases on GaN and SiC, ten of this method's conduction edges were within about 0.8 eV, as often high as low. MgO's was about 3 eV too low, and that of an oxide of Al and Ti 1.5 eV too high. So a change in the barrier for electrons between insulators was no better than predicting none.", "caveats": ["By our own rule, a cell is partly crystallised if its cations' strongest Bragg peak is over half a perfect crystal's. Glassy ones have 0.15 to 0.4 of it, and some lie between.", "The hybrid's gaps of these glasses can miss those of real films by about 2 eV either way. Silica's is 9.9 eV against a measured 8.9 (Afanas'ev and Stesmans, 2000), and MgO's barriers on GaN are 2.3 eV for holes and 0.1 for electrons, against a measured 1.2 and 2.8 (Supardan and colleagues, 2019)."], "against_photoemission": "This very pair wasn't compared. In the check's HfO₂ on 4H-SiC, the insulator's conduction edge over the channel's valence edge is 0.23 eV above one group's measured value, and the barrier for holes is 0.57 eV above one group's measured value. This design may miss by another amount.", "quench_ps": 13.8, "partly_crystallised": false, "strongest_bragg_peak_of_the_cations": 0.255, "barriers_ev": {"electrons": 0.81, "holes": 2.325}, "r2scan_gap_at_one_k_point_ev": 2.836, "largest_force_left_ev_angstrom": 0.09, "structure_from_learned_potential": {"lattice_angstrom": [[9.228, 5.328, 0.0], [-9.228, 5.328, 0.0], [0.0, 0.0, 42.951]], "sites_fractional": [["Si", 0.0008, 0.5032, 0.636], ["Si", 0.1659, 0.8364, 0.6386], ["Si", 0.9973, 0.0018, 0.6397], ["Si", 0.1664, 0.3335, 0.6379], ["Si", 0.3314, 0.6701, 0.638], ["Si", 0.3279, 0.165, 0.6399], ["Si", 0.4981, 0.5009, 0.6397], ["Si", 0.6671, 0.8338, 0.6375], ["Si", 0.4957, 0.0037, 0.6383], ["Si", 0.6695, 0.3296, 0.6399], ["Si", 0.8342, 0.6658, 0.6406], ["Si", 0.8314, 0.1647, 0.636], ["C", 0.1667, 0.6698, 0.6228], ["C", 0.3303, 0.0022, 0.6233], ["C", 0.1641, 0.1666, 0.6238], ["C", 0.333, 0.5015, 0.6239], ["C", 0.4992, 0.836, 0.6243], ["C", 0.5005, 0.3329, 0.6263], ["C", 0.666, 0.6646, 0.6247], ["C", 0.8333, 0.0001, 0.6227], ["C", 0.6656, 0.1663, 0.623], ["C", 0.8311, 0.4991, 0.6238], ["C", 0.9969, 0.8344, 0.6248], ["C", 0.0001, 0.334, 0.6233], ["Si", 0.1668, 0.6676, 0.5793], ["Si", 0.3326, 0.0005, 0.5797], ["Si", 0.1663, 0.1662, 0.5798], ["Si", 0.3335, 0.5002, 0.5797], ["Si", 0.4997, 0.8338, 0.5798], ["Si", 0.5002, 0.3333, 0.5806], ["Si", 0.6667, 0.6659, 0.5801], ["Si", 0.8338, 0.9999, 0.5792], ["Si", 0.6661, 0.1667, 0.5793], ["Si", 0.8323, 0.4997, 0.5798], ["Si", 0.9991, 0.8335, 0.5803], ["Si", 0.0003, 0.3333, 0.5792], ["C", 0.1667, 0.5, 0.5649], ["C", 0.3333, 0.8333, 0.5649], ["C", 0.1667, 1.0, 0.5649], ["C", 0.3333, 0.3333, 0.5649], ["C", 0.5, 0.6667, 0.5649], ["C", 0.5, 0.1667, 0.5649], ["C", 0.6667, 0.5, 0.5649], ["C", 0.8333, 0.8333, 0.5649], ["C", 0.6667, 1.0, 0.5649], ["C", 0.8333, 0.3333, 0.5649], ["C", 0.0, 0.6667, 0.5649], ["C", 0.0, 0.1667, 0.5649], ["Si", 0.1667, 0.5, 0.5208], ["Si", 0.3333, 0.8333, 0.5208], ["Si", 0.1667, 1.0, 0.5208], ["Si", 0.3333, 0.3333, 0.5208], ["Si", 0.5, 0.6667, 0.5208], ["Si", 0.5, 0.1667, 0.5208], ["Si", 0.6667, 0.5, 0.5208], ["Si", 0.8333, 0.8333, 0.5208], ["Si", 0.6667, 1.0, 0.5208], ["Si", 0.8333, 0.3333, 0.5208], ["Si", 0.0, 0.6667, 0.5208], ["Si", 0.0, 0.1667, 0.5208], ["C", 0.1667, 0.6667, 0.5061], ["C", 0.3333, 0.0, 0.5061], ["C", 0.1667, 0.1667, 0.5061], ["C", 0.3333, 0.5, 0.5061], ["C", 0.5, 0.8333, 0.5061], ["C", 0.5, 0.3333, 0.5061], ["C", 0.6667, 0.6667, 0.5061], ["C", 0.8333, 0.0, 0.5061], ["C", 0.6667, 0.1667, 0.5061], ["C", 0.8333, 0.5, 0.5061], ["C", 0.0, 0.8333, 0.5061], ["C", 0.0, 0.3333, 0.5061], ["Si", 0.1667, 0.6667, 0.4622], ["Si", 0.3333, 0.0, 0.4622], ["Si", 0.1667, 0.1667, 0.4622], ["Si", 0.3333, 0.5, 0.4622], ["Si", 0.5, 0.8333, 0.4622], ["Si", 0.5, 0.3333, 0.4622], ["Si", 0.6667, 0.6667, 0.4622], ["Si", 0.8333, 0.0, 0.4622], ["Si", 0.6667, 0.1667, 0.4622], ["Si", 0.8333, 0.5, 0.4622], ["Si", 0.0, 0.8333, 0.4622], ["Si", 0.0, 0.3333, 0.4622], ["C", 1.0, 0.5, 0.4476], ["C", 0.1667, 0.8333, 0.4476], ["C", 0.0, 0.0, 0.4476], ["C", 0.1667, 0.3333, 0.4476], ["C", 0.3333, 0.6667, 0.4476], ["C", 0.3333, 0.1667, 0.4476], ["C", 0.5, 0.5, 0.4476], ["C", 0.6667, 0.8333, 0.4476], ["C", 0.5, 1.0, 0.4476], ["C", 0.6667, 0.3333, 0.4476], ["C", 0.8333, 0.6667, 0.4476], ["C", 0.8333, 0.1667, 0.4476], ["Si", 1.0, 0.5, 0.4036], ["Si", 0.1667, 0.8333, 0.4036], ["Si", 0.0, 0.0, 0.4036], ["Si", 0.1667, 0.3333, 0.4036], ["Si", 0.3333, 0.6667, 0.4036], ["Si", 0.3333, 0.1667, 0.4036], ["Si", 0.5, 0.5, 0.4036], ["Si", 0.6667, 0.8333, 0.4036], ["Si", 0.5, 1.0, 0.4036], ["Si", 0.6667, 0.3333, 0.4036], ["Si", 0.8333, 0.6667, 0.4036], ["Si", 0.8333, 0.1667, 0.4036], ["C", 0.1667, 0.6667, 0.3889], ["C", 0.3333, 0.0, 0.3889], ["C", 0.1667, 0.1667, 0.3889], ["C", 0.3333, 0.5, 0.3889], ["C", 0.5, 0.8333, 0.3889], ["C", 0.5, 0.3333, 0.3889], ["C", 0.6667, 0.6667, 0.3889], ["C", 0.8333, 0.0, 0.3889], ["C", 0.6667, 0.1667, 0.3889], ["C", 0.8333, 0.5, 0.3889], ["C", 0.0, 0.8333, 0.3889], ["C", 0.0, 0.3333, 0.3889], ["H", 0.1667, 0.6667, 0.364], ["H", 0.3333, 0.0, 0.364], ["H", 0.1667, 0.1667, 0.364], ["H", 0.3333, 0.5, 0.364], ["H", 0.5, 0.8333, 0.364], ["H", 0.5, 0.3333, 0.364], ["H", 0.6667, 0.6667, 0.364], ["H", 0.8333, 0.0, 0.364], ["H", 0.6667, 0.1667, 0.364], ["H", 0.8333, 0.5, 0.364], ["H", 0.0, 0.8333, 0.364], ["H", 0.0, 0.3333, 0.364], ["Si", 0.0065, 0.5067, 0.0008], ["Si", 0.1695, 0.8389, 0.0001], ["Si", 0.0039, 0.0021, 0.9995], ["Si", 0.1685, 0.3363, 0.0009], ["Si", 0.3394, 0.6724, 0.0008], ["Si", 0.3402, 0.1741, 0.9999], ["Si", 0.5036, 0.5026, 0.9999], ["Si", 0.6729, 0.8413, 0.9994], ["Si", 0.5021, 0.0022, 0.0002], ["Si", 0.6739, 0.3425, 0.9987], ["Si", 0.838, 0.6716, 0.9994], ["Si", 0.8398, 0.1741, 0.9992], ["C", 0.1737, 0.6743, 0.0146], ["C", 0.3368, 0.0048, 0.0144], ["C", 0.1704, 0.1692, 0.014], ["C", 0.3374, 0.504, 0.0147], ["C", 0.5055, 0.838, 0.0148], ["C", 0.5057, 0.3387, 0.0145], ["C", 0.6695, 0.6713, 0.0133], ["C", 0.8385, 0.0058, 0.0141], ["C", 0.6701, 0.1715, 0.0128], ["C", 0.8376, 0.5054, 0.0147], ["C", 0.0034, 0.837, 0.0148], ["C", 0.0031, 0.3373, 0.0153], ["Si", 0.168, 0.6682, 0.0587], ["Si", 0.3338, 0.0009, 0.0585], ["Si", 0.1669, 0.1666, 0.0584], ["Si", 0.334, 0.5006, 0.0587], ["Si", 0.501, 0.8341, 0.0587], ["Si", 0.5011, 0.3342, 0.0585], ["Si", 0.6671, 0.6674, 0.0581], ["Si", 0.8341, 0.001, 0.0583], ["Si", 0.6674, 0.1678, 0.0579], ["Si", 0.8338, 0.5009, 0.0584], ["Si", 0.0005, 0.8338, 0.0587], ["Si", 0.0, 0.3336, 0.0588], ["C", 0.1667, 0.5, 0.0732], ["C", 0.3333, 0.8333, 0.0732], ["C", 0.1667, 1.0, 0.0732], ["C", 0.3333, 0.3333, 0.0732], ["C", 0.5, 0.6667, 0.0732], ["C", 0.5, 0.1667, 0.0732], ["C", 0.6667, 0.5, 0.0732], ["C", 0.8333, 0.8333, 0.0732], ["C", 0.6667, 1.0, 0.0732], ["C", 0.8333, 0.3333, 0.0732], ["C", 0.0, 0.6667, 0.0732], ["C", 0.0, 0.1667, 0.0732], ["Si", 0.1667, 0.5, 0.1172], ["Si", 0.3333, 0.8333, 0.1172], ["Si", 0.1667, 1.0, 0.1172], ["Si", 0.3333, 0.3333, 0.1172], ["Si", 0.5, 0.6667, 0.1172], ["Si", 0.5, 0.1667, 0.1172], ["Si", 0.6667, 0.5, 0.1172], ["Si", 0.8333, 0.8333, 0.1172], ["Si", 0.6667, 1.0, 0.1172], ["Si", 0.8333, 0.3333, 0.1172], ["Si", 0.0, 0.6667, 0.1172], ["Si", 0.0, 0.1667, 0.1172], ["C", 0.1667, 0.6667, 0.1319], ["C", 0.3333, 0.0, 0.1319], ["C", 0.1667, 0.1667, 0.1319], ["C", 0.3333, 0.5, 0.1319], ["C", 0.5, 0.8333, 0.1319], ["C", 0.5, 0.3333, 0.1319], ["C", 0.6667, 0.6667, 0.1319], ["C", 0.8333, 0.0, 0.1319], ["C", 0.6667, 0.1667, 0.1319], ["C", 0.8333, 0.5, 0.1319], ["C", 0.0, 0.8333, 0.1319], ["C", 0.0, 0.3333, 0.1319], ["Si", 0.1667, 0.6667, 0.1759], ["Si", 0.3333, 0.0, 0.1759], ["Si", 0.1667, 0.1667, 0.1759], ["Si", 0.3333, 0.5, 0.1759], ["Si", 0.5, 0.8333, 0.1759], ["Si", 0.5, 0.3333, 0.1759], ["Si", 0.6667, 0.6667, 0.1759], ["Si", 0.8333, 0.0, 0.1759], ["Si", 0.6667, 0.1667, 0.1759], ["Si", 0.8333, 0.5, 0.1759], ["Si", 0.0, 0.8333, 0.1759], ["Si", 0.0, 0.3333, 0.1759], ["C", 1.0, 0.5, 0.1904], ["C", 0.1667, 0.8333, 0.1904], ["C", 0.0, 0.0, 0.1904], ["C", 0.1667, 0.3333, 0.1904], ["C", 0.3333, 0.6667, 0.1904], ["C", 0.3333, 0.1667, 0.1904], ["C", 0.5, 0.5, 0.1904], ["C", 0.6667, 0.8333, 0.1904], ["C", 0.5, 1.0, 0.1904], ["C", 0.6667, 0.3333, 0.1904], ["C", 0.8333, 0.6667, 0.1904], ["C", 0.8333, 0.1667, 0.1904], ["Si", 1.0, 0.5, 0.2345], ["Si", 0.1667, 0.8333, 0.2345], ["Si", 0.0, 0.0, 0.2345], ["Si", 0.1667, 0.3333, 0.2345], ["Si", 0.3333, 0.6667, 0.2345], ["Si", 0.3333, 0.1667, 0.2345], ["Si", 0.5, 0.5, 0.2345], ["Si", 0.6667, 0.8333, 0.2345], ["Si", 0.5, 1.0, 0.2345], ["Si", 0.6667, 0.3333, 0.2345], ["Si", 0.8333, 0.6667, 0.2345], ["Si", 0.8333, 0.1667, 0.2345], ["C", 0.1667, 0.6667, 0.2492], ["C", 0.3333, 0.0, 0.2492], ["C", 0.1667, 0.1667, 0.2492], ["C", 0.3333, 0.5, 0.2492], ["C", 0.5, 0.8333, 0.2492], ["C", 0.5, 0.3333, 0.2492], ["C", 0.6667, 0.6667, 0.2492], ["C", 0.8333, 0.0, 0.2492], ["C", 0.6667, 0.1667, 0.2492], ["C", 0.8333, 0.5, 0.2492], ["C", 0.0, 0.8333, 0.2492], ["C", 0.0, 0.3333, 0.2492], ["H", 0.1667, 0.6667, 0.2741], ["H", 0.3333, 0.0, 0.2741], ["H", 0.1667, 0.1667, 0.2741], ["H", 0.3333, 0.5, 0.2741], ["H", 0.5, 0.8333, 0.2741], ["H", 0.5, 0.3333, 0.2741], ["H", 0.6667, 0.6667, 0.2741], ["H", 0.8333, 0.0, 0.2741], ["H", 0.6667, 0.1667, 0.2741], ["H", 0.8333, 0.5, 0.2741], ["H", 0.0, 0.8333, 0.2741], ["H", 0.0, 0.3333, 0.2741], ["Hf", 0.8483, 0.4951, 0.7811], ["O", 0.6644, 0.5054, 0.8899], ["Hf", 0.3211, 0.4968, 0.9355], ["O", 0.3581, 0.3584, 0.9049], ["O", 0.8378, 0.6519, 0.6789], ["O", 0.3703, 0.7395, 0.794], ["Hf", 0.9268, 0.9153, 0.8524], ["O", 0.631, 0.0506, 0.8256], ["O", 0.9351, 0.7076, 0.7617], ["O", 0.6571, 0.5498, 0.7604], ["O", 0.6627, 0.8968, 0.7811], ["O", 0.7543, 0.1828, 0.733], ["O", 0.961, 0.6155, 0.909], ["O", 0.6835, 0.9983, 0.907], ["O", 0.5145, 0.1922, 0.9118], ["Hf", 0.1614, 0.1539, 0.7088], ["O", 0.2546, 0.444, 0.7928], ["O", 0.5549, 0.6357, 0.8074], ["O", 0.9324, 0.1959, 0.7878], ["O", 0.3072, 0.1633, 0.6779], ["Y", 0.4541, 0.1353, 0.8066], ["O", 0.3558, 0.1806, 0.9616], ["O", 0.857, 0.4653, 0.7307], ["O", 0.9968, 0.9928, 0.961], ["O", 0.4943, 0.0335, 0.7636], ["Y", 0.5318, 0.5728, 0.864], ["O", 0.7018, 0.2888, 0.7912], ["Hf", 0.5132, 0.8378, 0.9292], ["O", 0.8898, 0.8846, 0.9033], ["O", 0.992, 0.1927, 0.7249], ["Hf", 0.1721, 0.2954, 0.8795], ["O", 0.1673, 0.4629, 0.906], ["O", 0.0124, 0.7944, 0.8593], ["O", 0.9831, 0.1969, 0.9044], ["O", 0.6782, 0.8625, 0.9608], ["O", 0.8457, 0.6848, 0.9618], ["Hf", 0.555, 0.8335, 0.8229], ["O", 0.4141, 0.0674, 0.8554], ["Y", 0.0426, 0.684, 0.7101], ["O", 0.0383, 0.4954, 0.7891], ["O", 0.3573, 0.6761, 0.9618], ["O", 0.816, 0.3479, 0.8785], ["O", 0.6846, 0.8415, 0.6747], ["O", 0.1202, 0.4821, 0.7259], ["O", 0.1713, 0.3356, 0.6768], ["O", 0.2188, 0.8029, 0.7463], ["O", 0.8307, 0.1629, 0.6746], ["O", 0.0925, 0.6128, 0.8508], ["Hf", 0.4133, 0.8147, 0.7507], ["O", 0.814, 0.8609, 0.7362], ["O", 0.1629, 0.8337, 0.6758], ["Hf", 0.443, 0.4596, 0.7764], ["O", 0.485, 0.6604, 0.9073], ["O", 0.5743, 0.9266, 0.7204], ["Hf", 0.9208, 0.3384, 0.7051], ["O", 0.3259, 0.6648, 0.6763], ["Hf", 0.9907, 0.7949, 0.9285], ["Hf", 0.5529, 0.1294, 0.7154], ["O", 0.4961, 0.4911, 0.9608], ["Hf", 0.7607, 0.7632, 0.776], ["O", 0.4848, 0.9814, 0.9617], ["Hf", 0.8646, 0.0289, 0.9312], ["Hf", 0.887, 0.555, 0.8643], ["Hf", 0.2226, 0.581, 0.8229], ["O", 0.2858, 0.4656, 0.8512], ["Hf", 0.1127, 0.8859, 0.7756], ["O", 0.1818, 0.945, 0.9032], ["O", 0.4887, 0.5036, 0.6792], ["Hf", 0.0931, 0.3489, 0.7637], ["O", 0.8505, 0.1803, 0.9607], ["O", 0.4894, 0.0266, 0.6752], ["O", 0.4304, 0.3185, 0.8051], ["O", 0.0178, 0.5152, 0.9639], ["O", 0.9937, 0.0169, 0.6785], ["O", 0.2756, 0.3446, 0.738], ["Y", 0.9486, 0.3868, 0.9244], ["O", 0.8097, 0.5602, 0.8217], ["Y", 0.625, 0.1282, 0.8764], ["Hf", 0.7797, 0.9842, 0.7077], ["O", 0.0823, 0.1179, 0.8536], ["Hf", 0.344, 0.0202, 0.9333], ["Y", 0.6606, 0.4829, 0.7099], ["Hf", 0.3232, 0.5166, 0.704], ["O", 0.1692, 0.8547, 0.9612], ["O", 0.1586, 0.0382, 0.7453], ["O", 0.5108, 0.2754, 0.7304], ["O", 0.3751, 0.7686, 0.8499], ["O", 0.1744, 0.3444, 0.9632], ["O", 0.9357, 0.8872, 0.8036], ["Hf", 0.5589, 0.3837, 0.9274], ["O", 0.2336, 0.9208, 0.813], ["O", 0.6798, 0.361, 0.9605], ["O", 0.6991, 0.8168, 0.8515], ["Hf", 0.728, 0.1191, 0.7807], ["O", 0.3874, 0.8895, 0.904], ["Hf", 0.2451, 0.8676, 0.8619], ["O", 0.4341, 0.6333, 0.7408], ["O", 0.6827, 0.3196, 0.679], ["O", 0.0006, 0.5033, 0.6742]]}, "structure_after_r2scan": {"lattice_angstrom": [[9.228, 5.328, 0.0], [-9.228, 5.328, 0.0], [0.0, 0.0, 42.951]], "sites_fractional": [["Si", 0.9984, 0.4991, 0.636], ["Si", 0.1637, 0.8324, 0.6386], ["Si", 0.9951, 0.9977, 0.6391], ["Si", 0.1639, 0.3293, 0.6376], ["Si", 0.3293, 0.6662, 0.6381], ["Si", 0.3263, 0.1615, 0.6395], ["Si", 0.4959, 0.4976, 0.6394], ["Si", 0.6653, 0.8304, 0.6372], ["Si", 0.4939, 0.9997, 0.6379], ["Si", 0.6673, 0.3259, 0.6396], ["Si", 0.8318, 0.662, 0.6403], ["Si", 0.8287, 0.1607, 0.6358], ["C", 0.1647, 0.6662, 0.623], ["C", 0.3285, 0.9985, 0.6232], ["C", 0.1626, 0.1634, 0.6236], ["C", 0.3309, 0.4982, 0.6239], ["C", 0.4972, 0.8323, 0.6243], ["C", 0.4986, 0.33, 0.6262], ["C", 0.6641, 0.6616, 0.6245], ["C", 0.8313, 0.9968, 0.6225], ["C", 0.6636, 0.1628, 0.6228], ["C", 0.8296, 0.496, 0.6237], ["C", 0.9953, 0.831, 0.6247], ["C", 0.9978, 0.3304, 0.6233], ["Si", 0.1666, 0.667, 0.5793], ["Si", 0.3321, 0.9998, 0.5796], ["Si", 0.1657, 0.1655, 0.5797], ["Si", 0.3331, 0.4997, 0.5797], ["Si", 0.4993, 0.8332, 0.5798], ["Si", 0.5, 0.3326, 0.5805], ["Si", 0.6664, 0.6653, 0.58], ["Si", 0.8334, 0.9993, 0.5791], ["Si", 0.6659, 0.1662, 0.5792], ["Si", 0.8321, 0.4993, 0.5797], ["Si", 0.9988, 0.8329, 0.5802], ["Si", 0.9998, 0.3327, 0.5792], ["C", 0.1667, 0.5, 0.5649], ["C", 0.3333, 0.8333, 0.5649], ["C", 0.1667, 1.0, 0.5649], ["C", 0.3333, 0.3333, 0.5649], ["C", 0.5, 0.6667, 0.5649], ["C", 0.5, 0.1667, 0.5649], ["C", 0.6667, 0.5, 0.5649], ["C", 0.8333, 0.8333, 0.5649], ["C", 0.6667, 1.0, 0.5649], ["C", 0.8333, 0.3333, 0.5649], ["C", 0.0, 0.6667, 0.5649], ["C", 0.0, 0.1667, 0.5649], ["Si", 0.1667, 0.5, 0.5208], ["Si", 0.3333, 0.8333, 0.5208], ["Si", 0.1667, 1.0, 0.5208], ["Si", 0.3333, 0.3333, 0.5208], ["Si", 0.5, 0.6667, 0.5208], ["Si", 0.5, 0.1667, 0.5208], ["Si", 0.6667, 0.5, 0.5208], ["Si", 0.8333, 0.8333, 0.5208], ["Si", 0.6667, 1.0, 0.5208], ["Si", 0.8333, 0.3333, 0.5208], ["Si", 0.0, 0.6667, 0.5208], ["Si", 0.0, 0.1667, 0.5208], ["C", 0.1667, 0.6667, 0.5061], ["C", 0.3333, 0.0, 0.5061], ["C", 0.1667, 0.1667, 0.5061], ["C", 0.3333, 0.5, 0.5061], ["C", 0.5, 0.8333, 0.5061], ["C", 0.5, 0.3333, 0.5061], ["C", 0.6667, 0.6667, 0.5061], ["C", 0.8333, 0.0, 0.5061], ["C", 0.6667, 0.1667, 0.5061], ["C", 0.8333, 0.5, 0.5061], ["C", 0.0, 0.8333, 0.5061], ["C", 0.0, 0.3333, 0.5061], ["Si", 0.1667, 0.6667, 0.4622], ["Si", 0.3333, 0.0, 0.4622], ["Si", 0.1667, 0.1667, 0.4622], ["Si", 0.3333, 0.5, 0.4622], ["Si", 0.5, 0.8333, 0.4622], ["Si", 0.5, 0.3333, 0.4622], ["Si", 0.6667, 0.6667, 0.4622], ["Si", 0.8333, 0.0, 0.4622], ["Si", 0.6667, 0.1667, 0.4622], ["Si", 0.8333, 0.5, 0.4622], ["Si", 0.0, 0.8333, 0.4622], ["Si", 0.0, 0.3333, 0.4622], ["C", 1.0, 0.5, 0.4476], ["C", 0.1667, 0.8333, 0.4476], ["C", 0.0, 0.0, 0.4476], ["C", 0.1667, 0.3333, 0.4476], ["C", 0.3333, 0.6667, 0.4476], ["C", 0.3333, 0.1667, 0.4476], ["C", 0.5, 0.5, 0.4476], ["C", 0.6667, 0.8333, 0.4476], ["C", 0.5, 1.0, 0.4476], ["C", 0.6667, 0.3333, 0.4476], ["C", 0.8333, 0.6667, 0.4476], ["C", 0.8333, 0.1667, 0.4476], ["Si", 1.0, 0.5, 0.4036], ["Si", 0.1667, 0.8333, 0.4036], ["Si", 0.0, 0.0, 0.4036], ["Si", 0.1667, 0.3333, 0.4036], ["Si", 0.3333, 0.6667, 0.4036], ["Si", 0.3333, 0.1667, 0.4036], ["Si", 0.5, 0.5, 0.4036], ["Si", 0.6667, 0.8333, 0.4036], ["Si", 0.5, 1.0, 0.4036], ["Si", 0.6667, 0.3333, 0.4036], ["Si", 0.8333, 0.6667, 0.4036], ["Si", 0.8333, 0.1667, 0.4036], ["C", 0.1667, 0.6667, 0.3889], ["C", 0.3333, 0.0, 0.3889], ["C", 0.1667, 0.1667, 0.3889], ["C", 0.3333, 0.5, 0.3889], ["C", 0.5, 0.8333, 0.3889], ["C", 0.5, 0.3333, 0.3889], ["C", 0.6667, 0.6667, 0.3889], ["C", 0.8333, 0.0, 0.3889], ["C", 0.6667, 0.1667, 0.3889], ["C", 0.8333, 0.5, 0.3889], ["C", 0.0, 0.8333, 0.3889], ["C", 0.0, 0.3333, 0.3889], ["H", 0.1667, 0.6667, 0.364], ["H", 0.3333, 0.0, 0.364], ["H", 0.1667, 0.1667, 0.364], ["H", 0.3333, 0.5, 0.364], ["H", 0.5, 0.8333, 0.364], ["H", 0.5, 0.3333, 0.364], ["H", 0.6667, 0.6667, 0.364], ["H", 0.8333, 0.0, 0.364], ["H", 0.6667, 0.1667, 0.364], ["H", 0.8333, 0.5, 0.364], ["H", 0.0, 0.8333, 0.364], ["H", 0.0, 0.3333, 0.364], ["Si", 0.0045, 0.5035, 0.0004], ["Si", 0.1671, 0.8359, 0.0001], ["Si", 0.0023, 0.9996, 0.9996], ["Si", 0.1664, 0.3336, 0.0009], ["Si", 0.3372, 0.6693, 0.0008], ["Si", 0.3385, 0.1713, 0.9996], ["Si", 0.5014, 0.4997, 0.9997], ["Si", 0.6711, 0.8385, 0.9995], ["Si", 0.4999, 0.999, 0.0001], ["Si", 0.672, 0.3395, 0.9987], ["Si", 0.8361, 0.6688, 0.9995], ["Si", 0.8379, 0.171, 0.9992], ["C", 0.1716, 0.6715, 0.0144], ["C", 0.3351, 0.0024, 0.0142], ["C", 0.1692, 0.1671, 0.0139], ["C", 0.3356, 0.5014, 0.0146], ["C", 0.5035, 0.8354, 0.0147], ["C", 0.504, 0.3361, 0.0144], ["C", 0.6677, 0.6687, 0.0132], ["C", 0.837, 0.0032, 0.0142], ["C", 0.6682, 0.1687, 0.0127], ["C", 0.8363, 0.5028, 0.0145], ["C", 0.0015, 0.8344, 0.0149], ["C", 0.0014, 0.335, 0.0152], ["Si", 0.1675, 0.6676, 0.0585], ["Si", 0.3334, 0.0003, 0.0584], ["Si", 0.1669, 0.1662, 0.0583], ["Si", 0.3338, 0.5002, 0.0586], ["Si", 0.5006, 0.8336, 0.0587], ["Si", 0.5008, 0.3338, 0.0584], ["Si", 0.6666, 0.6669, 0.0581], ["Si", 0.8341, 0.0006, 0.0583], ["Si", 0.667, 0.1672, 0.0579], ["Si", 0.8335, 0.5003, 0.0583], ["Si", 0.0002, 0.8333, 0.0586], ["Si", 0.9998, 0.3331, 0.0587], ["C", 0.1667, 0.5, 0.0732], ["C", 0.3333, 0.8333, 0.0732], ["C", 0.1667, 1.0, 0.0732], ["C", 0.3333, 0.3333, 0.0732], ["C", 0.5, 0.6667, 0.0732], ["C", 0.5, 0.1667, 0.0732], ["C", 0.6667, 0.5, 0.0732], ["C", 0.8333, 0.8333, 0.0732], ["C", 0.6667, 1.0, 0.0732], ["C", 0.8333, 0.3333, 0.0732], ["C", 0.0, 0.6667, 0.0732], ["C", 0.0, 0.1667, 0.0732], ["Si", 0.1667, 0.5, 0.1172], ["Si", 0.3333, 0.8333, 0.1172], ["Si", 0.1667, 1.0, 0.1172], ["Si", 0.3333, 0.3333, 0.1172], ["Si", 0.5, 0.6667, 0.1172], ["Si", 0.5, 0.1667, 0.1172], ["Si", 0.6667, 0.5, 0.1172], ["Si", 0.8333, 0.8333, 0.1172], ["Si", 0.6667, 1.0, 0.1172], ["Si", 0.8333, 0.3333, 0.1172], ["Si", 0.0, 0.6667, 0.1172], ["Si", 0.0, 0.1667, 0.1172], ["C", 0.1667, 0.6667, 0.1319], ["C", 0.3333, 0.0, 0.1319], ["C", 0.1667, 0.1667, 0.1319], ["C", 0.3333, 0.5, 0.1319], ["C", 0.5, 0.8333, 0.1319], ["C", 0.5, 0.3333, 0.1319], ["C", 0.6667, 0.6667, 0.1319], ["C", 0.8333, 0.0, 0.1319], ["C", 0.6667, 0.1667, 0.1319], ["C", 0.8333, 0.5, 0.1319], ["C", 0.0, 0.8333, 0.1319], ["C", 0.0, 0.3333, 0.1319], ["Si", 0.1667, 0.6667, 0.1759], ["Si", 0.3333, 0.0, 0.1759], ["Si", 0.1667, 0.1667, 0.1759], ["Si", 0.3333, 0.5, 0.1759], ["Si", 0.5, 0.8333, 0.1759], ["Si", 0.5, 0.3333, 0.1759], ["Si", 0.6667, 0.6667, 0.1759], ["Si", 0.8333, 0.0, 0.1759], ["Si", 0.6667, 0.1667, 0.1759], ["Si", 0.8333, 0.5, 0.1759], ["Si", 0.0, 0.8333, 0.1759], ["Si", 0.0, 0.3333, 0.1759], ["C", 1.0, 0.5, 0.1904], ["C", 0.1667, 0.8333, 0.1904], ["C", 0.0, 0.0, 0.1904], ["C", 0.1667, 0.3333, 0.1904], ["C", 0.3333, 0.6667, 0.1904], ["C", 0.3333, 0.1667, 0.1904], ["C", 0.5, 0.5, 0.1904], ["C", 0.6667, 0.8333, 0.1904], ["C", 0.5, 1.0, 0.1904], ["C", 0.6667, 0.3333, 0.1904], ["C", 0.8333, 0.6667, 0.1904], ["C", 0.8333, 0.1667, 0.1904], ["Si", 1.0, 0.5, 0.2345], ["Si", 0.1667, 0.8333, 0.2345], ["Si", 0.0, 0.0, 0.2345], ["Si", 0.1667, 0.3333, 0.2345], ["Si", 0.3333, 0.6667, 0.2345], ["Si", 0.3333, 0.1667, 0.2345], ["Si", 0.5, 0.5, 0.2345], ["Si", 0.6667, 0.8333, 0.2345], ["Si", 0.5, 1.0, 0.2345], ["Si", 0.6667, 0.3333, 0.2345], ["Si", 0.8333, 0.6667, 0.2345], ["Si", 0.8333, 0.1667, 0.2345], ["C", 0.1667, 0.6667, 0.2492], ["C", 0.3333, 0.0, 0.2492], ["C", 0.1667, 0.1667, 0.2492], ["C", 0.3333, 0.5, 0.2492], ["C", 0.5, 0.8333, 0.2492], ["C", 0.5, 0.3333, 0.2492], ["C", 0.6667, 0.6667, 0.2492], ["C", 0.8333, 0.0, 0.2492], ["C", 0.6667, 0.1667, 0.2492], ["C", 0.8333, 0.5, 0.2492], ["C", 0.0, 0.8333, 0.2492], ["C", 0.0, 0.3333, 0.2492], ["H", 0.1667, 0.6667, 0.2741], ["H", 0.3333, 0.0, 0.2741], ["H", 0.1667, 0.1667, 0.2741], ["H", 0.3333, 0.5, 0.2741], ["H", 0.5, 0.8333, 0.2741], ["H", 0.5, 0.3333, 0.2741], ["H", 0.6667, 0.6667, 0.2741], ["H", 0.8333, 0.0, 0.2741], ["H", 0.6667, 0.1667, 0.2741], ["H", 0.8333, 0.5, 0.2741], ["H", 0.0, 0.8333, 0.2741], ["H", 0.0, 0.3333, 0.2741], ["Hf", 0.8396, 0.4815, 0.7807], ["O", 0.6578, 0.4971, 0.8899], ["Hf", 0.3154, 0.4913, 0.9355], ["O", 0.3537, 0.3529, 0.9046], ["O", 0.8328, 0.6452, 0.6786], ["O", 0.3611, 0.727, 0.7936], ["Hf", 0.9189, 0.9037, 0.8525], ["O", 0.621, 0.0376, 0.8251], ["O", 0.9274, 0.6954, 0.7617], ["O", 0.649, 0.5398, 0.7599], ["O", 0.6515, 0.8831, 0.7809], ["O", 0.7482, 0.1733, 0.7325], ["O", 0.9555, 0.6056, 0.9087], ["O", 0.6815, 0.991, 0.907], ["O", 0.507, 0.185, 0.911], ["Hf", 0.157, 0.1444, 0.7081], ["O", 0.2463, 0.4311, 0.7923], ["O", 0.545, 0.6222, 0.8075], ["O", 0.9222, 0.1815, 0.787], ["O", 0.3047, 0.1573, 0.6775], ["Y", 0.4456, 0.1217, 0.8061], ["O", 0.3548, 0.1765, 0.9611], ["O", 0.85, 0.4553, 0.7304], ["O", 0.9947, 0.9885, 0.9611], ["O", 0.4864, 0.0216, 0.7628], ["Y", 0.5231, 0.563, 0.8645], ["O", 0.6933, 0.2754, 0.7904], ["Hf", 0.5109, 0.8325, 0.9294], ["O", 0.8864, 0.8763, 0.9035], ["O", 0.9861, 0.1818, 0.7243], ["Hf", 0.1663, 0.2867, 0.8796], ["O", 0.1617, 0.4544, 0.9056], ["O", 0.0039, 0.7825, 0.8589], ["O", 0.979, 0.1891, 0.9049], ["O", 0.6755, 0.8581, 0.9609], ["O", 0.8426, 0.6793, 0.9618], ["Hf", 0.5457, 0.8205, 0.8227], ["O", 0.4045, 0.0559, 0.8548], ["Y", 0.0358, 0.6768, 0.7095], ["O", 0.028, 0.4799, 0.7885], ["O", 0.3546, 0.671, 0.9617], ["O", 0.8077, 0.3353, 0.8785], ["O", 0.6818, 0.8354, 0.6745], ["O", 0.1136, 0.47, 0.7259], ["O", 0.1673, 0.3278, 0.6766], ["O", 0.2113, 0.7912, 0.746], ["O", 0.8267, 0.1559, 0.6744], ["O", 0.081, 0.5967, 0.8499], ["Hf", 0.4058, 0.8024, 0.7503], ["O", 0.8078, 0.8515, 0.7363], ["O", 0.1591, 0.828, 0.6759], ["Hf", 0.4344, 0.4465, 0.7758], ["O", 0.4791, 0.6548, 0.9073], ["O", 0.5701, 0.9164, 0.7206], ["Hf", 0.9156, 0.3304, 0.7048], ["O", 0.3215, 0.6572, 0.6764], ["Hf", 0.9866, 0.7851, 0.9284], ["Hf", 0.5463, 0.1199, 0.7152], ["O", 0.491, 0.4858, 0.9606], ["Hf", 0.7525, 0.752, 0.7758], ["O", 0.4805, 0.9758, 0.9616], ["Hf", 0.8617, 0.0209, 0.9315], ["Hf", 0.8782, 0.5419, 0.8643], ["Hf", 0.2131, 0.5679, 0.8222], ["O", 0.2773, 0.4541, 0.8507], ["Hf", 0.1032, 0.8743, 0.7754], ["O", 0.177, 0.9318, 0.9029], ["O", 0.4847, 0.4971, 0.6788], ["Hf", 0.0853, 0.3353, 0.7633], ["O", 0.8476, 0.1744, 0.9608], ["O", 0.4871, 0.0188, 0.6751], ["O", 0.4194, 0.3029, 0.804], ["O", 0.0153, 0.51, 0.9635], ["O", 0.9903, 0.0103, 0.678], ["O", 0.2703, 0.334, 0.7375], ["Y", 0.9419, 0.3768, 0.9247], ["O", 0.8017, 0.5458, 0.8214], ["Y", 0.615, 0.1147, 0.8764], ["Hf", 0.7758, 0.9761, 0.7073], ["O", 0.0732, 0.1062, 0.8543], ["Hf", 0.3398, 0.0126, 0.9332], ["Y", 0.6546, 0.4745, 0.7092], ["Hf", 0.3179, 0.5074, 0.7034], ["O", 0.1655, 0.8497, 0.9612], ["O", 0.1501, 0.0262, 0.7448], ["O", 0.5054, 0.2668, 0.7303], ["O", 0.365, 0.7566, 0.8495], ["O", 0.1702, 0.3394, 0.9631], ["O", 0.9276, 0.8751, 0.8034], ["Hf", 0.5522, 0.3748, 0.9278], ["O", 0.2241, 0.9055, 0.8127], ["O", 0.6761, 0.3551, 0.9604], ["O", 0.6922, 0.8057, 0.8511], ["Hf", 0.7186, 0.1056, 0.7799], ["O", 0.3897, 0.8879, 0.9035], ["Hf", 0.2376, 0.8559, 0.8613], ["O", 0.4275, 0.6218, 0.7406], ["O", 0.6794, 0.3138, 0.6786], ["O", 0.9974, 0.4964, 0.6743]]}, "definitions": "The barrier for holes is the channel's valence edge less the insulator's, and that for electrons is the insulator's conduction edge less the channel's. By our own rule, the glass's valence edge passes over one filled level for every 20 anions, which in oxides usually puts it 0.2 to 0.7 eV under the highest, and with nitrogen can put it further. Its conduction edge passes over up to as many empty levels that are spread over fewer than ten atoms.", "run_times": ["r²SCAN and HSE06 on the channel's crystal (8 atoms): 8 s on 16 vCPUs (Intel Xeon).", "melt, quench and vibrations of the glass with PET-MAD, 6 runs (87 atoms): 1,227 to 1,283 s each on 4 vCPUs (AMD EPYC).", "r²SCAN relaxation of the glass in the DFT code, 6 runs (87 atoms): 89 to 566 s each on 16 vCPUs (AMD EPYC, Intel Xeon).", "levels of the glass in the DFT code, once with HSE06 and twice with dielectric-dependent PBE0, 6 runs (87 atoms): 328 to 394 s each on 16 vCPUs (AMD EPYC).", "melt and quench of the insulator on the channel with PET-MAD, 10 runs (267 atoms): 871 to 2,820 s each on 16 vCPUs (AMD EPYC, Intel Xeon).", "r²SCAN relaxation of the stack in the DFT code, 10 runs (363 atoms): 194 to 399 s each on 16 vCPUs (AMD EPYC, Intel Xeon)."]}